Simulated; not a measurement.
{"material": "ScNi on AlAs(001)", "family": "metallic compounds on III–V and II–VI semiconductors", "design": {"semiconductor": "AlAs", "face": "(001)", "contact": "ScNi"}, "name": "ScNi on AlAs(001)", "semiconductor": "AlAs", "semiconductor_face": "(001)", "contact": "ScNi", "contact_structure": "relaxed from COD 1523178", "contact_space_group": "Pm-3m", "spin": "none, so any magnetic order is left out", "terminating_element": null, "segregated_element": null, "method": "Periodic cells of alternating semiconductor and contact, each with two interfaces and its own orientation of the contact, which takes the strain. The learned potential PET-MAD chose each cell's endings and arrangement. Our DFT code then relaxed all but the semiconductor's middle in r²SCAN (PAW, 480 eV). A barrier joins r²SCAN's Fermi level to the bulk's HSE06 band edges through the electrostatic potential in that middle, with spin–orbit coupling in the valence edge. It and the interface energy are means of the cell's two interfaces. The interface energy is against the bulk semiconductor and the strained contact, whose strain energy is the learned potential's, at the chemical potentials given, and against the pure element for any added atoms. A relaxation has settled once its forces are under 0.12 eV/Å and the next step promises under 0.03 eV, or once they are under 0.35 eV/Å and two steps have gained under 0.03 eV.", "check_against_measurements": {"summary": "This method failed its comparison with measurements on such contacts. Against 47 published barriers of cleanly laid contacts on III–V crystals, nearly all pure metals and two on an antimony-covered face, it was 0.30 eV off (root mean square), and 0.19 eV too low on average. The difference between two contacts on one crystal was 0.22 eV off, which is worse than the 0.17 eV of predicting none, though the difference between two semiconductors under one metal did beat that. These compounds, the ordered alloys and interface energies are unchecked. So these values are this method's, and aren't known to be a real contact's.", "properties": {}}, "notes": ["arsenic's chemical potential is against its layers as r²SCAN relaxed them, which lie much further apart than in grey arsenic", "every interface is clean and at 0 K; the search lets the outer 3 to 4 Å of each crystal mix, which for a reactive metal can take up most or all of the contact, as that may be only 11 Å thick", "the search is short and can miss the lowest arrangement, and the barriers have no image lowering or band bending", "the k-mesh is shifted to leave out the zone's centre, so states at a band's very edge aren't sampled; a negative barrier means that the Fermi level lies in the band, and its size is rough", "VASP supplied the band edges' small steps from the k-mesh to the true extrema, and the spin–orbit shift"], "caution": "Some of these results are doubtful; see the notes after them.", "electron_barrier_eV": 0.41, "hole_barrier_eV": 1.58, "hse06_band_gap_eV": 1.99, "interface_energy_J_per_m2": -0.08, "values_are": "means over the cells", "cells_without_a_result": 0, "barrier_standard_error_eV": 0.07, "barrier_standard_error_is": "from the 0.14 eV by which such a contact's cells usually scatter", "chemical_potentials_against_the_elements_eV": {"Al": -0.63, "As": -0.63, "Sc": -0.49, "Ni": -0.49}, "cells": [{"contact_face": "(100)", "contact_strains_percent": [0.8, 0.8], "area_angstrom2": 80.6, "formula": "Al40As46Ni32Sc43", "electron_barrier_eV": 0.34, "hole_barrier_eV": 1.65, "interface_energy_J_per_m2": -0.03, "rough_electron_barriers_at_the_semiconductors_upper_and_lower_faces_from_the_field_in_its_middle_eV": [0.45, 0.23], "k_mesh": [4, 4, 1], "largest_force_eV_per_angstrom": 0.066, "relaxation_settled": true, "thickest_mixed_layer_angstrom": 1.2, "contact_atoms": 75, "contact_atoms_over_3.6_angstrom_from_the_semiconductors": 48, "structure_from_the_learned_potential": {"lattice_angstrom": [[4.014, 8.028, 0.0], [-8.028, 4.014, 0.0], [0.508, 3.163, 39.505]], "species": ["Sc", "Sc", "Sc", "Sc", "Sc", "Sc", "Sc", "Sc", "Ni", "Ni", "Ni", "Ni", "Ni", "Ni", "Ni", "Ni", "Sc", "Sc", "Sc", "Sc", "Sc", "Sc", "Sc", "Sc", "As", "As", "As", "As", "As", "Sc", "Sc", "Al", "Al", "Al", "Al", "Al", "As", "As", "As", "As", "As", "Al", "Al", "Al", "Al", "Al", "As", "As", "As", "As", "As", "Al", "Al", "Al", "Al", "Al", "As", "As", "As", "As", "As", "Al", "Al", "Al", "Al", "Al", "As", "As", "As", "As", "As", "Al", "Al", "Al", "Al", "Al", "As", "As", "As", "As", "As", "Al", "Al", "Al", "Al", "Al", "As", "As", "As", "As", "As", "Al", "Al", "Al", "Al", "Al", "As", "As", "As", "As", "As", "Al", "Al", "Al", "Al", "Al", "Sc", "As", "As", "As", "As", "As", "As", "Sc", "Sc", "Sc", "Sc", "Sc", "Sc", "Sc", "Sc", "Ni", "Ni", "Ni", "Ni", "Ni", "Ni", "Ni", "Ni", "Sc", "Sc", "Sc", "Sc", "Sc", "Sc", "Sc", "Sc", "Ni", "Ni", "Ni", "Ni", "Ni", "Ni", "Ni", "Ni", "Sc", "Sc", "Sc", "Sc", "Sc", "Sc", "Sc", "Sc", "Ni", "Ni", "Ni", "Ni", "Ni", "Ni", "Ni", "Ni"], "cartesian_positions_angstrom": [[-4.447, 6.094, -16.78], [-1.432, 7.104, -16.713], [-3.538, 3.066, -16.68], [-2.496, 10.11, -16.62], [-0.504, 4.029, -16.59], [2.507, 5.047, -16.606], [1.586, 8.088, -16.516], [0.601, 1.089, -16.542], [-2.399, 5.132, -15.283], [-0.465, 9.016, -15.127], [-3.448, 8.165, -15.11], [0.499, 6.017, -15.071], [3.545, 7.021, -15.088], [1.341, 3.29, -14.997], [-1.464, 2.033, -14.884], [-5.674, 3.917, -14.826], [-4.607, 6.148, -13.905], [-3.442, 3.272, -13.652], [-1.578, 6.932, -13.606], [-2.278, 9.898, -13.433], [2.539, 5.23, -13.409], [1.198, 8.278, -13.296], [0.322, 0.781, -13.366], [-0.467, 3.998, -13.292], [-6.328, 6.796, -12.041], [-3.001, 5.371, -11.842], [0.354, 6.164, -11.665], [-0.046, 9.901, -11.37], [-3.911, 10.494, -11.338], [-5.325, 4.3, -11.262], [-4.094, 7.665, -10.749], [-1.795, 1.994, -10.033], [-1.477, 5.849, -10.019], [2.052, 6.199, -9.946], [0.832, 2.12, -9.826], [-1.981, 9.885, -9.862], [2.009, 4.058, -8.622], [-6.022, 4.057, -8.598], [-2.067, 7.841, -8.581], [-1.97, 3.978, -8.526], [1.967, 8.108, -8.481], [-4.004, 4.064, -7.139], [4.003, 8.022, -7.115], [0.006, 4.011, -7.086], [-0.027, 8.029, -7.079], [-4.072, 7.985, -7.08], [-0.021, 10.066, -5.725], [-4.022, 6.01, -5.676], [-4.007, 10.02, -5.715], [0.025, 1.996, -5.696], [-0.003, 6.022, -5.688], [2.007, 6.021, -4.257], [-2.007, 2.007, -4.257], [-2.007, 6.021, -4.257], [-2.007, 10.034, -4.257], [-6.021, 6.021, -4.257], [2.007, 8.028, -2.838], [-2.007, 4.014, -2.838], [-2.007, 8.028, -2.838], [-6.021, 4.014, -2.838], [2.007, 4.014, -2.838], [-4.014, 8.028, -1.419], [4.014, 8.028, -1.419], [0.0, 4.014, -1.419], [0.0, 8.028, -1.419], [-4.014, 4.014, -1.419], [-4.014, 10.034, 0.0], [0.0, 2.007, 0.0], [0.0, 6.021, 0.0], [-4.014, 2.007, 0.0], [-4.014, 6.021, 0.0], [-2.007, 6.021, 1.419], [-2.007, 10.034, 1.419], [-6.021, 6.021, 1.419], [2.007, 6.021, 1.419], [-2.007, 2.007, 1.419], [-2.007, 8.028, 2.838], [-6.021, 4.014, 2.838], [2.007, 4.014, 2.838], [2.007, 8.028, 2.838], [-2.007, 4.014, 2.838], [0.0, 4.014, 4.257], [0.0, 8.028, 4.257], [-4.014, 4.014, 4.257], [-4.014, 8.028, 4.257], [0.0, 0.0, 4.257], [0.018, 6.03, 5.681], [-4.03, 1.981, 5.704], [-3.998, 6.048, 5.71], [-3.992, 10.028, 5.684], [-0.026, 2.004, 5.69], [2.033, 6.011, 7.065], [-6.038, 6.061, 7.076], [-2.031, 1.922, 7.104], [-2.018, 10.048, 7.132], [-1.964, 6.057, 7.116], [-2.063, 3.956, 8.418], [-6.019, 4.068, 8.475], [1.943, 4.07, 8.587], [-2.017, 8.081, 8.612], [2.056, 7.914, 8.647], [-3.998, 4.683, 9.71], [-4.036, 7.209, 9.754], [-0.19, 3.906, 9.91], [-7.881, 4.275, 10.01], [-0.038, 7.877, 10.032], [2.247, 5.896, 10.862], [-0.469, 5.798, 11.401], [-0.106, 2.143, 11.547], [-3.355, 10.702, 11.775], [-4.894, 7.525, 12.08], [0.87, 8.818, 12.084], [-3.962, 4.082, 12.098], [-6.13, 5.138, 13.148], [-2.809, 6.205, 13.237], [-2.004, 3.0, 13.422], [-1.14, 10.044, 13.356], [0.874, 4.096, 13.345], [3.038, 8.149, 13.514], [0.073, 7.008, 13.805], [-4.083, 9.203, 13.873], [-4.079, 4.268, 14.736], [-5.092, 6.876, 14.716], [1.03, 9.162, 15.114], [-1.074, 4.995, 15.076], [-1.919, 8.232, 15.131], [0.022, 2.21, 15.106], [2.108, 6.394, 15.27], [-2.972, 11.297, 15.176], [-3.048, 6.224, 16.464], [-5.954, 5.235, 16.546], [-0.937, 10.282, 16.55], [-2.019, 3.211, 16.626], [1.117, 4.219, 16.514], [3.053, 8.305, 16.698], [0.008, 7.211, 16.778], [-3.936, 9.277, 16.781], [-4.981, 7.242, 18.26], [-3.975, 4.22, 18.27], [-0.996, 5.155, 18.138], [0.064, 2.282, 18.176], [-2.935, 11.283, 18.206], [-1.966, 8.224, 18.196], [1.003, 9.233, 18.282], [2.039, 6.235, 18.216], [-5.978, 5.245, 19.742], [-0.982, 10.242, 19.71], [-1.972, 3.208, 19.797], [3.064, 8.252, 19.772], [-3.982, 9.245, 19.752], [-2.95, 6.223, 19.678], [0.034, 7.218, 19.823], [1.017, 4.234, 19.738], [-4.987, 7.254, 21.245], [-3.952, 4.241, 21.313], [-0.98, 5.185, 21.348], [0.04, 2.249, 21.355], [-2.977, 11.277, 21.285], [-1.977, 8.211, 21.283], [1.053, 9.227, 21.29], [2.045, 6.212, 21.256]]}, "structure_relaxed_in_r2scan": {"lattice_angstrom": [[4.014, 8.028, 0.0], [-8.028, 4.014, 0.0], [0.498, 3.089, 39.49]], "species": ["Sc", "Sc", "Sc", "Sc", "Sc", "Sc", "Sc", "Sc", "Ni", "Ni", "Ni", "Ni", "Ni", "Ni", "Ni", "Ni", "Sc", "Sc", "Sc", "Sc", "Sc", "Sc", "Sc", "Sc", "As", "As", "As", "As", "As", "Sc", "Sc", "Al", "Al", "Al", "Al", "Al", "As", "As", "As", "As", "As", "Al", "Al", "Al", "Al", "Al", "As", "As", "As", "As", "As", "Al", "Al", "Al", "Al", "Al", "As", "As", "As", "As", "As", "Al", "Al", "Al", "Al", "Al", "As", "As", "As", "As", "As", "Al", "Al", "Al", "Al", "Al", "As", "As", "As", "As", "As", "Al", "Al", "Al", "Al", "Al", "As", "As", "As", "As", "As", "Al", "Al", "Al", "Al", "Al", "As", "As", "As", "As", "As", "Al", "Al", "Al", "Al", "Al", "Sc", "As", "As", "As", "As", "As", "As", "Sc", "Sc", "Sc", "Sc", "Sc", "Sc", "Sc", "Sc", "Ni", "Ni", "Ni", "Ni", "Ni", "Ni", "Ni", "Ni", "Sc", "Sc", "Sc", "Sc", "Sc", "Sc", "Sc", "Sc", "Ni", "Ni", "Ni", "Ni", "Ni", "Ni", "Ni", "Ni", "Sc", "Sc", "Sc", "Sc", "Sc", "Sc", "Sc", "Sc", "Ni", "Ni", "Ni", "Ni", "Ni", "Ni", "Ni", "Ni"], "cartesian_positions_angstrom": [[-4.432, 6.164, -16.722], [-1.465, 7.145, -16.638], [-3.553, 3.139, -16.574], [-2.494, 10.189, -16.547], [-0.448, 4.086, -16.6], [2.56, 5.209, -16.617], [1.552, 8.184, -16.513], [0.624, 1.144, -16.406], [-2.285, 5.093, -15.222], [-0.533, 9.018, -15.079], [-3.522, 8.229, -15.038], [0.536, 6.149, -15.084], [3.463, 7.127, -14.999], [1.603, 3.433, -15.185], [-1.519, 2.052, -14.886], [-5.769, 3.865, -14.612], [-4.686, 6.126, -13.846], [-3.398, 3.311, -13.524], [-1.622, 6.894, -13.544], [-2.274, 9.873, -13.326], [2.548, 5.264, -13.356], [1.174, 8.284, -13.282], [0.216, 0.763, -13.148], [-0.36, 3.976, -13.436], [-6.369, 6.797, -11.946], [-3.081, 5.41, -11.761], [0.314, 6.132, -11.644], [-0.15, 9.852, -11.34], [-3.948, 10.532, -11.307], [-5.364, 4.291, -11.22], [-4.14, 7.699, -10.7], [-1.758, 1.93, -10.255], [-1.499, 5.828, -9.993], [2.042, 6.168, -9.948], [0.849, 2.119, -9.71], [-2.031, 9.874, -9.824], [2.037, 4.067, -8.54], [-6.002, 4.034, -8.545], [-2.056, 7.824, -8.536], [-1.942, 3.89, -8.588], [1.963, 8.12, -8.535], [-3.956, 4.025, -7.162], [3.98, 8.019, -7.137], [-0.005, 3.991, -7.103], [0.009, 8.02, -7.098], [-4.043, 7.98, -7.048], [-0.008, 10.046, -5.704], [-4.014, 5.98, -5.667], [-4.007, 10.03, -5.693], [0.018, 1.986, -5.683], [-0.007, 6.009, -5.684], [2.007, 6.021, -4.257], [-2.007, 2.007, -4.257], [-2.007, 6.021, -4.257], [-2.007, 10.034, -4.257], [-6.021, 6.021, -4.257], [2.007, 8.028, -2.838], [-2.007, 4.014, -2.838], [-2.007, 8.028, -2.838], [-6.021, 4.014, -2.838], [2.007, 4.014, -2.838], [-4.014, 8.028, -1.419], [4.014, 8.028, -1.419], [0.0, 4.014, -1.419], [0.0, 8.028, -1.419], [-4.014, 4.014, -1.419], [-4.014, 10.034, 0.0], [0.0, 2.007, 0.0], [0.0, 6.021, 0.0], [-4.014, 2.007, 0.0], [-4.014, 6.021, 0.0], [-2.007, 6.021, 1.419], [-2.007, 10.034, 1.419], [-6.021, 6.021, 1.419], [2.007, 6.021, 1.419], [-2.007, 2.007, 1.419], [-2.007, 8.028, 2.838], [-6.021, 4.014, 2.838], [2.007, 4.014, 2.838], [2.007, 8.028, 2.838], [-2.007, 4.014, 2.838], [0.0, 4.014, 4.257], [0.0, 8.028, 4.257], [-4.014, 4.014, 4.257], [-4.014, 8.028, 4.257], [0.0, 0.0, 4.257], [0.014, 6.034, 5.665], [-4.03, 1.987, 5.686], [-4.003, 6.044, 5.7], [-3.993, 10.026, 5.664], [-0.02, 2.001, 5.664], [2.034, 6.03, 7.059], [-6.048, 6.064, 7.085], [-2.021, 1.928, 7.094], [-2.019, 10.045, 7.122], [-1.966, 6.056, 7.12], [-2.049, 3.954, 8.4], [-6.032, 4.063, 8.46], [1.919, 4.091, 8.546], [-2.012, 8.082, 8.59], [2.076, 7.936, 8.608], [-4.0, 4.677, 9.686], [-4.067, 7.231, 9.71], [-0.185, 3.931, 9.918], [-7.867, 4.259, 10.032], [-0.023, 7.868, 9.998], [2.213, 5.955, 10.952], [-0.508, 5.822, 11.378], [-0.06, 2.153, 11.532], [-3.327, 10.71, 11.795], [-4.848, 7.543, 12.015], [0.887, 8.845, 11.991], [-3.951, 4.107, 12.047], [-6.093, 5.149, 13.16], [-2.845, 6.209, 13.317], [-1.991, 3.036, 13.389], [-1.104, 10.042, 13.35], [0.914, 4.118, 13.361], [3.021, 8.166, 13.493], [0.09, 7.024, 13.742], [-4.106, 9.195, 13.852], [-4.08, 4.171, 14.826], [-5.11, 6.863, 14.823], [1.072, 9.221, 15.114], [-1.078, 4.991, 15.042], [-1.943, 8.205, 15.131], [0.024, 2.198, 15.099], [2.141, 6.461, 15.241], [-2.987, 11.303, 15.148], [-3.035, 6.198, 16.517], [-5.961, 5.209, 16.556], [-0.961, 10.25, 16.552], [-2.026, 3.202, 16.612], [1.094, 4.23, 16.499], [3.056, 8.297, 16.696], [0.02, 7.212, 16.721], [-3.959, 9.256, 16.756], [-4.99, 7.224, 18.245], [-3.989, 4.216, 18.268], [-0.995, 5.166, 18.149], [0.071, 2.279, 18.197], [-2.939, 11.276, 18.225], [-1.969, 8.209, 18.194], [0.997, 9.239, 18.279], [2.038, 6.233, 18.228], [-5.985, 5.249, 19.767], [-0.98, 10.24, 19.739], [-1.977, 3.216, 19.792], [3.05, 8.258, 19.775], [-3.98, 9.236, 19.76], [-2.971, 6.209, 19.731], [0.033, 7.214, 19.793], [1.035, 4.245, 19.766], [-4.988, 7.25, 21.262], [-3.985, 4.231, 21.368], [-0.971, 5.191, 21.358], [0.057, 2.298, 21.351], [-2.974, 11.272, 21.293], [-1.964, 8.181, 21.3], [1.03, 9.238, 21.298], [2.052, 6.228, 21.323]]}}, {"contact_face": "(100)", "contact_strains_percent": [-4.9, -4.9], "area_angstrom2": 80.6, "formula": "Al40As48Ni36Sc44", "electron_barrier_eV": 0.53, "hole_barrier_eV": 1.46, "interface_energy_J_per_m2": -0.27, "rough_electron_barriers_at_the_semiconductors_upper_and_lower_faces_from_the_field_in_its_middle_eV": [0.38, 0.68], "k_mesh": [4, 4, 1], "largest_force_eV_per_angstrom": 0.082, "relaxation_settled": true, "thickest_mixed_layer_angstrom": 4.3, "contact_atoms": 80, "contact_atoms_over_3.6_angstrom_from_the_semiconductors": 44, "structure_from_the_learned_potential": {"lattice_angstrom": [[4.014, 8.028, 0.0], [-8.028, 4.014, 0.0], [-1.127, 0.414, 40.457]], "species": ["Ni", "Ni", "Ni", "Ni", "Ni", "Ni", "Ni", "As", "Ni", "As", "Ni", "Sc", "Sc", "Sc", "Sc", "Sc", "Sc", "Sc", "As", "As", "As", "As", "As", "Al", "Al", "Al", "Al", "Al", "As", "As", "As", "As", "As", "Al", "Al", "Al", "Al", "Al", "As", "As", "As", "As", "As", "Al", "Al", "Al", "Al", "Al", "As", "As", "As", "As", "As", "Al", "Al", "Al", "Al", "Al", "As", "As", "As", "As", "As", "Al", "Al", "Al", "Al", "Al", "As", "As", "As", "As", "As", "Al", "Al", "Al", "Al", "Al", "As", "As", "As", "As", "As", "Al", "Al", "Al", "Al", "Al", "As", "As", "As", "As", "As", "Al", "Al", "Al", "Sc", "Al", "Sc", "As", "As", "As", "As", "Al", "As", "Sc", "Sc", "Sc", "Sc", "Sc", "Sc", "Sc", "As", "Ni", "Sc", "Ni", "Ni", "Ni", "Ni", "Ni", "Ni", "Ni", "Ni", "Sc", "Sc", "Sc", "Sc", "Sc", "Sc", "Sc", "Sc", "Sc", "Ni", "Ni", "Ni", "Ni", "Ni", "Ni", "Ni", "Ni", "Ni", "Sc", "Sc", "Sc", "Sc", "Sc", "Sc", "Sc", "Sc", "Sc", "Ni", "Ni", "Ni", "Ni", "Ni", "Ni", "Ni", "Ni", "Ni", "Sc", "Sc", "Sc", "Sc", "Sc", "Sc", "Sc", "Sc", "Sc"], "cartesian_positions_angstrom": [[-3.964, 4.78, -15.209], [-5.637, 8.578, -15.064], [-2.513, 7.106, -15.002], [-4.22, 10.949, -15.069], [-0.146, 5.825, -14.838], [1.514, 8.438, -14.953], [-1.646, 3.234, -14.931], [-2.169, 9.742, -14.66], [0.008, 1.308, -14.645], [-5.804, 6.116, -14.578], [-4.052, 2.574, -14.04], [2.117, 6.517, -13.305], [0.52, 3.716, -13.254], [-0.64, 8.054, -13.217], [-4.005, 7.998, -13.244], [-2.509, 4.982, -13.212], [-1.888, 1.699, -12.934], [-6.183, 3.971, -12.814], [-0.044, 5.91, -11.608], [-4.07, 2.175, -11.517], [-3.974, 10.089, -11.462], [-4.111, 6.027, -11.373], [0.099, 1.897, -11.289], [-2.043, 5.998, -10.004], [2.008, 6.019, -10.015], [-2.02, 10.04, -9.961], [-2.017, 2.027, -9.909], [-5.992, 6.021, -9.831], [-1.985, 8.012, -8.575], [1.958, 8.01, -8.555], [-1.986, 4.037, -8.52], [2.009, 4.058, -8.517], [-6.014, 3.982, -8.481], [3.984, 8.017, -7.112], [-3.995, 8.043, -7.117], [-0.012, 8.022, -7.098], [-4.0, 4.008, -7.082], [0.009, 4.025, -7.085], [0.004, 10.025, -5.682], [-4.012, 6.031, -5.696], [-4.014, 10.035, -5.688], [-0.002, 2.0, -5.697], [-0.004, 6.026, -5.677], [2.007, 6.021, -4.257], [-2.007, 2.007, -4.257], [-2.007, 6.021, -4.257], [-2.007, 10.034, -4.257], [-6.021, 6.021, -4.257], [2.007, 8.028, -2.838], [-2.007, 4.014, -2.838], [-2.007, 8.028, -2.838], [-6.021, 4.014, -2.838], [2.007, 4.014, -2.838], [-4.014, 8.028, -1.419], [4.014, 8.028, -1.419], [0.0, 4.014, -1.419], [0.0, 8.028, -1.419], [-4.014, 4.014, -1.419], [-4.014, 10.034, 0.0], [0.0, 2.007, 0.0], [0.0, 6.021, 0.0], [-4.014, 2.007, 0.0], [-4.014, 6.021, 0.0], [-2.007, 6.021, 1.419], [-2.007, 10.034, 1.419], [-6.021, 6.021, 1.419], [2.007, 6.021, 1.419], [-2.007, 2.007, 1.419], [-2.007, 8.028, 2.838], [-6.021, 4.014, 2.838], [2.007, 4.014, 2.838], [2.007, 8.028, 2.838], [-2.007, 4.014, 2.838], [0.0, 4.014, 4.257], [0.0, 8.028, 4.257], [-4.014, 4.014, 4.257], [-4.014, 8.028, 4.257], [0.0, 0.0, 4.257], [0.054, 6.024, 5.731], [-4.023, 2.012, 5.68], [-4.047, 6.027, 5.706], [-4.052, 10.021, 5.669], [0.018, 2.006, 5.704], [-2.002, 6.135, 7.042], [-2.05, 10.07, 7.026], [-2.012, 1.987, 7.059], [2.067, 5.952, 7.195], [-6.041, 6.036, 7.174], [-2.015, 4.078, 8.405], [2.121, 8.041, 8.535], [-1.997, 8.15, 8.546], [-6.149, 3.942, 8.593], [-5.881, 7.958, 8.71], [-0.045, 4.078, 9.829], [-3.957, 3.766, 9.798], [0.087, 7.949, 9.828], [-3.73, 7.03, 10.201], [3.799, 8.205, 10.362], [-2.25, 10.231, 10.779], [-0.085, 6.001, 11.286], [-3.668, 1.835, 11.381], [-0.288, 2.378, 11.564], [-4.738, 5.04, 11.732], [-5.968, 7.322, 11.948], [-3.368, 8.456, 12.339], [2.544, 6.21, 12.568], [-0.786, 7.898, 12.985], [-7.045, 4.689, 13.337], [-0.194, 4.508, 13.656], [-4.404, 3.127, 13.803], [-1.955, 1.503, 13.672], [-3.337, 6.039, 13.839], [-5.956, 7.049, 14.487], [0.925, 7.03, 14.554], [-2.979, 9.698, 14.703], [3.166, 7.561, 14.988], [-2.336, 3.776, 15.146], [-1.336, 6.514, 15.35], [-0.241, 8.965, 15.32], [0.044, 2.164, 15.399], [-5.245, 5.0, 15.538], [2.3, 5.241, 15.126], [-3.964, 7.552, 15.833], [-4.627, 2.894, 17.012], [-1.974, 1.6, 16.869], [-7.313, 4.214, 16.975], [-1.872, 8.238, 17.269], [0.862, 6.944, 17.093], [-4.573, 9.63, 17.392], [-3.193, 5.503, 17.125], [-0.52, 4.311, 16.921], [-5.968, 6.943, 17.273], [-5.265, 4.898, 18.68], [-2.516, 3.527, 18.654], [0.002, 2.248, 18.666], [-2.533, 10.342, 18.811], [0.171, 8.947, 18.731], [2.752, 7.678, 18.805], [-3.917, 7.524, 18.804], [-1.161, 6.199, 18.759], [1.346, 4.941, 18.829], [-4.558, 2.944, 20.402], [-1.927, 1.593, 20.345], [-7.229, 4.287, 20.402], [-1.881, 8.284, 20.434], [0.774, 6.941, 20.471], [-4.579, 9.59, 20.455], [-3.248, 5.568, 20.408], [-0.606, 4.215, 20.445], [-5.918, 6.922, 20.418], [-5.256, 4.876, 22.178], [-2.615, 3.576, 22.127], [0.112, 2.188, 22.044], [-2.553, 10.342, 22.039], [-0.02, 8.958, 22.091], [2.872, 7.614, 22.002], [-3.735, 7.606, 22.072], [-1.249, 6.271, 22.028], [1.292, 4.91, 22.077], [-4.606, 2.963, 23.834], [-2.02, 1.441, 23.517], [-7.285, 4.349, 23.995], [-1.906, 8.422, 23.898], [0.591, 6.84, 23.785], [-4.669, 9.649, 23.553], [-3.058, 5.604, 23.749], [-0.567, 3.971, 23.914], [-5.75, 6.997, 23.514]]}, "structure_relaxed_in_r2scan": {"lattice_angstrom": [[4.014, 8.028, 0.0], [-8.028, 4.014, 0.0], [-1.12, 0.415, 40.465]], "species": ["Ni", "Ni", "Ni", "Ni", "Ni", "Ni", "Ni", "As", "Ni", "As", "Ni", "Sc", "Sc", "Sc", "Sc", "Sc", "Sc", "Sc", "As", "As", "As", "As", "As", "Al", "Al", "Al", "Al", "Al", "As", "As", "As", "As", "As", "Al", "Al", "Al", "Al", "Al", "As", "As", "As", "As", "As", "Al", "Al", "Al", "Al", "Al", "As", "As", "As", "As", "As", "Al", "Al", "Al", "Al", "Al", "As", "As", "As", "As", "As", "Al", "Al", "Al", "Al", "Al", "As", "As", "As", "As", "As", "Al", "Al", "Al", "Al", "Al", "As", "As", "As", "As", "As", "Al", "Al", "Al", "Al", "Al", "As", "As", "As", "As", "As", "Al", "Al", "Al", "Sc", "Al", "Sc", "As", "As", "As", "As", "Al", "As", "Sc", "Sc", "Sc", "Sc", "Sc", "Sc", "Sc", "As", "Ni", "Sc", "Ni", "Ni", "Ni", "Ni", "Ni", "Ni", "Ni", "Ni", "Sc", "Sc", "Sc", "Sc", "Sc", "Sc", "Sc", "Sc", "Sc", "Ni", "Ni", "Ni", "Ni", "Ni", "Ni", "Ni", "Ni", "Ni", "Sc", "Sc", "Sc", "Sc", "Sc", "Sc", "Sc", "Sc", "Sc", "Ni", "Ni", "Ni", "Ni", "Ni", "Ni", "Ni", "Ni", "Ni", "Sc", "Sc", "Sc", "Sc", "Sc", "Sc", "Sc", "Sc", "Sc"], "cartesian_positions_angstrom": [[-3.997, 4.789, -15.156], [-5.682, 8.616, -15.01], [-2.483, 7.078, -14.978], [-4.217, 10.951, -15.076], [-0.111, 5.842, -14.881], [1.427, 8.369, -14.949], [-1.607, 3.299, -14.932], [-2.157, 9.727, -14.653], [0.004, 1.284, -14.587], [-5.854, 6.145, -14.605], [-4.071, 2.593, -14.016], [2.167, 6.553, -13.296], [0.492, 3.74, -13.257], [-0.63, 8.026, -13.212], [-4.007, 7.99, -13.278], [-2.513, 5.003, -13.222], [-1.9, 1.727, -12.999], [-6.246, 3.954, -12.876], [-0.016, 5.911, -11.535], [-4.063, 2.134, -11.501], [-3.973, 10.066, -11.418], [-4.094, 6.034, -11.35], [0.087, 1.867, -11.291], [-2.034, 6.012, -9.99], [2.012, 6.026, -9.991], [-2.004, 10.04, -9.96], [-2.02, 2.021, -9.928], [-5.991, 6.034, -9.844], [-1.983, 8.022, -8.551], [1.972, 8.022, -8.534], [-1.992, 4.029, -8.52], [2.007, 4.059, -8.5], [-6.012, 3.991, -8.48], [3.995, 8.023, -7.111], [-3.996, 8.039, -7.118], [-0.006, 8.023, -7.098], [-4.0, 4.009, -7.089], [0.003, 4.022, -7.092], [0.004, 10.028, -5.669], [-4.01, 6.03, -5.681], [-4.013, 10.035, -5.676], [-0.002, 2.004, -5.679], [-0.004, 6.023, -5.666], [2.007, 6.021, -4.257], [-2.007, 2.007, -4.257], [-2.007, 6.021, -4.257], [-2.007, 10.034, -4.257], [-6.021, 6.021, -4.257], [2.007, 8.028, -2.838], [-2.007, 4.014, -2.838], [-2.007, 8.028, -2.838], [-6.021, 4.014, -2.838], [2.007, 4.014, -2.838], [-4.014, 8.028, -1.419], [4.014, 8.028, -1.419], [0.0, 4.014, -1.419], [0.0, 8.028, -1.419], [-4.014, 4.014, -1.419], [-4.014, 10.034, 0.0], [0.0, 2.007, 0.0], [0.0, 6.021, 0.0], [-4.014, 2.007, 0.0], [-4.014, 6.021, 0.0], [-2.007, 6.021, 1.419], [-2.007, 10.034, 1.419], [-6.021, 6.021, 1.419], [2.007, 6.021, 1.419], [-2.007, 2.007, 1.419], [-2.007, 8.028, 2.838], [-6.021, 4.014, 2.838], [2.007, 4.014, 2.838], [2.007, 8.028, 2.838], [-2.007, 4.014, 2.838], [0.0, 4.014, 4.257], [0.0, 8.028, 4.257], [-4.014, 4.014, 4.257], [-4.014, 8.028, 4.257], [0.0, 0.0, 4.257], [0.039, 6.024, 5.702], [-4.031, 2.012, 5.66], [-4.043, 6.023, 5.688], [-4.042, 10.021, 5.648], [0.013, 2.0, 5.68], [-2.007, 6.12, 7.051], [-2.049, 10.051, 7.04], [-2.019, 1.99, 7.053], [2.055, 5.953, 7.163], [-6.04, 6.019, 7.157], [-2.014, 4.069, 8.409], [2.094, 8.036, 8.494], [-1.996, 8.123, 8.529], [-6.138, 3.93, 8.562], [-5.928, 7.963, 8.624], [-0.033, 4.047, 9.836], [-3.964, 3.722, 9.786], [0.076, 7.932, 9.836], [-3.837, 7.097, 10.178], [3.804, 8.17, 10.295], [-2.231, 10.31, 10.944], [0.023, 5.975, 11.273], [-3.648, 1.804, 11.366], [-0.296, 2.323, 11.536], [-4.747, 5.014, 11.691], [-5.991, 7.231, 11.966], [-3.358, 8.404, 12.336], [2.583, 6.187, 12.569], [-0.77, 7.876, 12.995], [-7.032, 4.714, 13.395], [-0.231, 4.566, 13.689], [-4.422, 3.11, 13.787], [-1.961, 1.532, 13.707], [-3.402, 6.038, 13.829], [-6.006, 7.102, 14.498], [0.966, 7.038, 14.493], [-2.98, 9.709, 14.65], [3.175, 7.601, 15.0], [-2.317, 3.826, 15.131], [-1.336, 6.496, 15.323], [-0.208, 8.978, 15.304], [0.017, 2.168, 15.422], [-5.245, 5.006, 15.541], [2.35, 5.276, 15.095], [-3.96, 7.571, 15.823], [-4.606, 2.915, 16.97], [-1.953, 1.571, 16.9], [-7.289, 4.226, 16.972], [-1.859, 8.261, 17.21], [0.844, 6.928, 17.011], [-4.578, 9.651, 17.373], [-3.18, 5.542, 17.099], [-0.525, 4.3, 16.955], [-5.958, 6.97, 17.258], [-5.266, 4.901, 18.659], [-2.51, 3.52, 18.643], [0.009, 2.231, 18.686], [-2.529, 10.346, 18.824], [0.183, 8.951, 18.702], [2.752, 7.69, 18.838], [-3.889, 7.529, 18.765], [-1.168, 6.22, 18.788], [1.351, 4.948, 18.833], [-4.55, 2.952, 20.4], [-1.942, 1.588, 20.404], [-7.227, 4.285, 20.45], [-1.875, 8.294, 20.415], [0.765, 6.944, 20.454], [-4.587, 9.595, 20.475], [-3.238, 5.576, 20.423], [-0.606, 4.208, 20.443], [-5.89, 6.913, 20.404], [-5.247, 4.861, 22.199], [-2.623, 3.586, 22.179], [0.108, 2.193, 22.044], [-2.538, 10.333, 22.046], [-0.022, 8.975, 22.142], [2.869, 7.628, 22.06], [-3.694, 7.606, 22.097], [-1.243, 6.265, 22.031], [1.276, 4.905, 22.051], [-4.606, 2.977, 23.896], [-2.016, 1.47, 23.633], [-7.28, 4.338, 23.992], [-1.899, 8.426, 23.914], [0.625, 6.84, 23.781], [-4.676, 9.614, 23.597], [-3.08, 5.626, 23.789], [-0.558, 4.004, 23.915], [-5.754, 6.998, 23.521]]}}, {"contact_face": "(210)", "contact_strains_percent": [4.1, -6.9], "area_angstrom2": 64.4, "formula": "Al32As38Ni24Sc29", "electron_barrier_eV": 0.26, "hole_barrier_eV": 1.73, "interface_energy_J_per_m2": -0.1, "k_mesh": [4, 4, 1], "largest_force_eV_per_angstrom": 0.076, "relaxation_settled": true, "thickest_mixed_layer_angstrom": 2.7, "contact_atoms": 53, "contact_atoms_over_3.6_angstrom_from_the_semiconductors": 25, "structure_from_the_learned_potential": {"lattice_angstrom": [[-8.028, 0.0, 0.0], [-4.014, -8.028, 0.0], [0.216, -2.192, 38.05]], "species": ["Sc", "Sc", "Sc", "Ni", "Ni", "Ni", "Sc", "Sc", "Sc", "Ni", "As", "Ni", "Ni", "Sc", "Sc", "Sc", "Sc", "As", "As", "As", "As", "Al", "Al", "Al", "Al", "As", "As", "As", "As", "Al", "Al", "Al", "Al", "As", "As", "As", "As", "Al", "Al", "Al", "Al", "As", "As", "As", "As", "Al", "Al", "Al", "Al", "As", "As", "As", "As", "Al", "Al", "Al", "Al", "As", "As", "As", "As", "Al", "Al", "Al", "Al", "As", "As", "As", "As", "Al", "Al", "Al", "Al", "As", "As", "As", "As", "Al", "Al", "Al", "Al", "Sc", "Sc", "As", "Sc", "As", "As", "As", "Sc", "Ni", "Ni", "Ni", "As", "Sc", "Sc", "Sc", "Ni", "Ni", "Ni", "Sc", "Sc", "Sc", "Ni", "Ni", "Ni", "Sc", "Sc", "Sc", "Ni", "Ni", "Ni", "Sc", "Sc", "Sc", "Ni", "Ni", "Ni", "Sc", "Sc", "Sc", "Ni", "Ni", "Ni"], "cartesian_positions_angstrom": [[-1.859, -0.432, -16.546], [-6.937, -5.695, -16.047], [-7.959, -2.86, -16.195], [-8.399, -7.711, -15.901], [-2.632, -2.962, -15.591], [-9.584, -5.364, -15.658], [-10.98, -7.939, -15.129], [-3.973, -5.026, -14.647], [-4.456, -1.778, -14.26], [-6.254, -3.901, -14.39], [-1.412, -1.494, -14.147], [-8.778, -6.77, -13.806], [-7.2, -1.904, -13.49], [-6.297, -7.186, -13.187], [-8.865, -4.085, -13.379], [-5.911, -3.853, -11.949], [-6.075, -0.023, -12.019], [-4.082, -6.035, -11.697], [-4.05, -1.896, -11.431], [-8.134, -5.955, -11.528], [-7.858, -2.067, -11.234], [-6.012, -6.182, -10.027], [-2.006, -1.988, -10.047], [-10.143, -5.884, -10.0], [-5.908, -1.988, -9.706], [-2.013, -0.052, -8.528], [-5.983, -4.135, -8.552], [-2.031, -3.953, -8.552], [-10.05, -7.902, -8.518], [-8.027, -4.03, -7.134], [-8.03, -7.995, -7.092], [-4.029, -8.022, -7.085], [-4.002, -4.036, -7.078], [-4.011, -6.031, -5.675], [-8.026, -6.006, -5.689], [-8.022, -2.021, -5.716], [-4.026, -2.0, -5.71], [-6.021, -2.007, -4.257], [-2.007, -2.007, -4.257], [-6.021, -6.021, -4.257], [-10.034, -6.021, -4.257], [-10.034, -8.028, -2.838], [-6.021, -8.028, -2.838], [-6.021, -4.014, -2.838], [-2.007, -4.014, -2.838], [-4.014, -4.014, -1.419], [-8.028, -4.014, -1.419], [-4.014, -8.028, -1.419], [-4.014, 0.0, -1.419], [-4.014, -2.007, 0.0], [-8.028, -2.007, 0.0], [-4.014, -6.021, 0.0], [-8.028, -6.021, 0.0], [-10.034, -6.021, 1.419], [-6.021, -6.021, 1.419], [-6.021, -2.007, 1.419], [-2.007, -2.007, 1.419], [-2.007, -4.014, 2.838], [-6.021, -4.014, 2.838], [-6.021, 0.0, 2.838], [-2.007, 0.0, 2.838], [-8.028, -8.028, 4.257], [-4.014, -8.028, 4.257], [-4.014, -4.014, 4.257], [-8.028, -4.014, 4.257], [-8.0, -5.987, 5.709], [-4.04, -5.977, 5.706], [-3.998, -2.046, 5.705], [-8.045, -2.042, 5.688], [-10.036, -5.893, 7.046], [-6.032, -2.073, 7.065], [-1.998, -2.042, 7.14], [-6.018, -5.942, 7.16], [-10.033, -7.983, 8.266], [-5.964, -7.996, 8.475], [-1.995, -4.047, 8.758], [-6.079, -3.982, 8.772], [-7.872, -0.477, 9.688], [-4.091, -0.354, 9.619], [-8.063, -3.074, 10.052], [-4.021, -2.99, 9.786], [-2.057, -1.224, 11.413], [-5.946, -5.172, 11.628], [-4.078, -7.266, 11.787], [-10.205, -5.152, 11.602], [-7.991, -7.066, 11.741], [-8.121, -3.164, 12.619], [-4.048, -3.171, 12.225], [-5.84, -0.646, 13.01], [-0.609, -0.896, 13.646], [-5.941, -3.326, 13.692], [-11.199, -6.443, 13.807], [-5.66, -5.686, 14.213], [-8.433, -5.381, 14.362], [-2.935, -0.016, 14.339], [-2.399, -3.064, 14.364], [-4.489, -1.863, 15.335], [-9.587, -7.543, 15.458], [-2.693, -5.165, 15.792], [-7.139, -1.877, 15.634], [-4.322, -7.168, 16.13], [-5.247, -4.154, 16.224], [-1.638, -1.344, 16.218], [-6.981, -6.243, 16.356], [-8.416, -3.885, 16.622], [-3.923, -0.471, 17.389], [-9.392, -5.998, 17.626], [-2.815, -3.224, 17.675], [-6.791, -0.07, 17.995], [-4.013, -5.47, 18.199], [-5.633, -2.491, 18.085], [-5.458, -7.442, 19.105], [-6.806, -4.834, 18.744], [-8.268, -2.055, 18.574], [-8.029, -6.887, 19.889], [-9.297, -4.317, 19.642], [-2.978, -1.452, 19.734], [-10.715, -6.403, 20.348], [-4.341, -3.794, 20.389], [-5.491, -0.982, 20.137], [-5.068, -5.997, 21.344], [-7.016, -2.997, 20.544], [-0.052, -0.562, 21.076]]}, "structure_relaxed_in_r2scan": {"lattice_angstrom": [[-8.028, 0.0, 0.0], [-4.014, -8.028, 0.0], [0.19, -2.226, 38.056]], "species": ["Sc", "Sc", "Sc", "Ni", "Ni", "Ni", "Sc", "Sc", "Sc", "Ni", "As", "Ni", "Ni", "Sc", "Sc", "Sc", "Sc", "As", "As", "As", "As", "Al", "Al", "Al", "Al", "As", "As", "As", "As", "Al", "Al", "Al", "Al", "As", "As", "As", "As", "Al", "Al", "Al", "Al", "As", "As", "As", "As", "Al", "Al", "Al", "Al", "As", "As", "As", "As", "Al", "Al", "Al", "Al", "As", "As", "As", "As", "Al", "Al", "Al", "Al", "As", "As", "As", "As", "Al", "Al", "Al", "Al", "As", "As", "As", "As", "Al", "Al", "Al", "Al", "Sc", "Sc", "As", "Sc", "As", "As", "As", "Sc", "Ni", "Ni", "Ni", "As", "Sc", "Sc", "Sc", "Ni", "Ni", "Ni", "Sc", "Sc", "Sc", "Ni", "Ni", "Ni", "Sc", "Sc", "Sc", "Ni", "Ni", "Ni", "Sc", "Sc", "Sc", "Ni", "Ni", "Ni", "Sc", "Sc", "Sc", "Ni", "Ni", "Ni"], "cartesian_positions_angstrom": [[-1.84, -0.427, -16.576], [-6.935, -5.693, -16.08], [-7.941, -2.839, -16.214], [-8.365, -7.7, -15.824], [-2.618, -3.007, -15.538], [-9.558, -5.346, -15.643], [-10.959, -7.969, -15.123], [-3.948, -5.072, -14.637], [-4.432, -1.814, -14.273], [-6.252, -3.937, -14.389], [-1.393, -1.476, -14.176], [-8.851, -6.741, -13.784], [-7.179, -1.918, -13.491], [-6.342, -7.18, -13.253], [-8.839, -4.08, -13.415], [-5.892, -3.844, -11.992], [-6.07, -0.014, -12.036], [-4.102, -6.017, -11.674], [-4.051, -1.895, -11.399], [-8.131, -5.931, -11.493], [-7.869, -2.051, -11.235], [-6.032, -6.174, -10.019], [-2.003, -1.981, -10.038], [-10.151, -5.863, -10.006], [-5.928, -1.993, -9.702], [-2.011, -0.042, -8.515], [-5.991, -4.131, -8.522], [-2.033, -3.946, -8.532], [-10.045, -7.898, -8.514], [-8.029, -4.026, -7.138], [-8.029, -7.994, -7.104], [-4.022, -8.02, -7.099], [-4.008, -4.035, -7.084], [-4.011, -6.029, -5.658], [-8.026, -6.004, -5.672], [-8.023, -2.017, -5.695], [-4.025, -1.999, -5.69], [-6.021, -2.007, -4.257], [-2.007, -2.007, -4.257], [-6.021, -6.021, -4.257], [-10.034, -6.021, -4.257], [-10.034, -8.028, -2.838], [-6.021, -8.028, -2.838], [-6.021, -4.014, -2.838], [-2.007, -4.014, -2.838], [-4.014, -4.014, -1.419], [-8.028, -4.014, -1.419], [-4.014, -8.028, -1.419], [-4.014, 0.0, -1.419], [-4.014, -2.007, 0.0], [-8.028, -2.007, 0.0], [-4.014, -6.021, 0.0], [-8.028, -6.021, 0.0], [-10.034, -6.021, 1.419], [-6.021, -6.021, 1.419], [-6.021, -2.007, 1.419], [-2.007, -2.007, 1.419], [-2.007, -4.014, 2.838], [-6.021, -4.014, 2.838], [-6.021, 0.0, 2.838], [-2.007, 0.0, 2.838], [-8.028, -8.028, 4.257], [-4.014, -8.028, 4.257], [-4.014, -4.014, 4.257], [-8.028, -4.014, 4.257], [-7.998, -5.992, 5.685], [-4.031, -5.982, 5.678], [-3.994, -2.038, 5.679], [-8.042, -2.031, 5.664], [-10.032, -5.911, 7.05], [-6.027, -2.065, 7.058], [-1.994, -2.041, 7.131], [-6.009, -5.924, 7.149], [-10.029, -7.993, 8.273], [-5.954, -7.982, 8.423], [-1.993, -4.044, 8.691], [-6.069, -3.96, 8.725], [-7.896, -0.471, 9.681], [-4.059, -0.364, 9.599], [-8.081, -3.092, 10.014], [-4.004, -3.008, 9.78], [-2.08, -1.26, 11.52], [-5.941, -5.272, 11.686], [-4.059, -7.31, 11.798], [-10.168, -5.193, 11.676], [-7.987, -7.116, 11.728], [-8.149, -3.204, 12.586], [-4.049, -3.229, 12.198], [-5.824, -0.664, 13.032], [-0.6, -0.916, 13.648], [-5.977, -3.301, 13.65], [-11.184, -6.46, 13.812], [-5.628, -5.668, 14.223], [-8.393, -5.329, 14.468], [-2.924, 0.01, 14.388], [-2.45, -3.043, 14.4], [-4.503, -1.836, 15.318], [-9.547, -7.514, 15.432], [-2.683, -5.152, 15.789], [-7.15, -1.876, 15.643], [-4.295, -7.147, 16.124], [-5.257, -4.126, 16.232], [-1.641, -1.343, 16.221], [-6.937, -6.264, 16.404], [-8.41, -3.872, 16.687], [-3.94, -0.519, 17.404], [-9.39, -6.034, 17.621], [-2.81, -3.241, 17.678], [-6.841, -0.052, 18.05], [-3.983, -5.505, 18.219], [-5.666, -2.46, 18.1], [-5.507, -7.442, 19.066], [-6.811, -4.822, 18.746], [-8.29, -2.04, 18.601], [-8.04, -6.891, 19.891], [-9.284, -4.339, 19.603], [-3.028, -1.459, 19.769], [-10.732, -6.396, 20.37], [-4.366, -3.784, 20.37], [-5.5, -0.986, 20.185], [-5.067, -6.024, 21.367], [-7.036, -2.99, 20.547], [-0.066, -0.571, 21.067]]}}, {"contact_face": "(110)", "contact_strains_percent": [0.8, -4.9], "area_angstrom2": 80.6, "formula": "Al40As45Ni31Sc36", "electron_barrier_eV": 0.5, "hole_barrier_eV": 1.49, "interface_energy_J_per_m2": 0.07, "k_mesh": [4, 4, 1], "largest_force_eV_per_angstrom": 0.062, "relaxation_settled": true, "thickest_mixed_layer_angstrom": 3.0, "contact_atoms": 67, "contact_atoms_over_3.6_angstrom_from_the_semiconductors": 29, "structure_from_the_learned_potential": {"lattice_angstrom": [[4.014, 8.028, 0.0], [-8.028, 4.014, 0.0], [-5.348, -2.103, 36.671]], "species": ["Ni", "Sc", "Ni", "Ni", "Sc", "Ni", "Sc", "Ni", "Sc", "Ni", "Sc", "Sc", "Ni", "Ni", "As", "As", "Sc", "Sc", "Sc", "Ni", "Sc", "Sc", "As", "Ni", "As", "As", "Ni", "Sc", "Sc", "Al", "Al", "Al", "Al", "Al", "As", "As", "As", "As", "As", "Al", "Al", "Al", "Al", "Al", "As", "As", "As", "As", "As", "Al", "Al", "Al", "Al", "Al", "As", "As", "As", "As", "As", "Al", "Al", "Al", "Al", "Al", "As", "As", "As", "As", "As", "Al", "Al", "Al", "Al", "Al", "As", "As", "As", "As", "As", "Al", "Al", "Al", "Al", "Al", "As", "As", "As", "As", "As", "Al", "Al", "Al", "Al", "Al", "As", "As", "As", "As", "As", "Sc", "Al", "Al", "Al", "Al", "Sc", "Sc", "As", "As", "As", "Al", "Sc", "As", "Sc", "As", "Ni", "Ni", "Sc", "Sc", "Sc", "Ni", "Ni", "Sc", "Sc", "Ni", "Ni", "Sc", "Ni", "Ni", "Ni", "Ni", "Ni", "Ni", "Ni", "Ni", "Sc", "Sc", "Sc", "Sc", "Sc", "Sc", "Ni", "Ni", "Ni", "Ni", "Ni", "Ni", "Sc", "Sc", "Sc", "Sc", "Sc", "Sc"], "cartesian_positions_angstrom": [[2.103, 7.663, -15.585], [2.402, 5.009, -15.507], [-0.738, 9.146, -15.498], [-2.578, 5.024, -15.431], [0.411, 0.831, -15.327], [-5.332, 6.352, -15.482], [-4.846, 3.724, -15.294], [-3.337, 10.276, -15.487], [-2.934, 7.684, -15.192], [-0.016, 3.614, -15.244], [-0.233, 6.518, -15.06], [-2.303, 2.166, -15.015], [-4.057, 5.787, -13.451], [0.025, 8.497, -13.288], [0.893, 4.779, -13.276], [-5.949, 4.558, -12.975], [-1.873, 4.754, -12.962], [2.32, 7.409, -12.966], [-2.129, 9.93, -12.912], [-2.055, 7.344, -12.646], [0.196, 2.33, -12.64], [-4.701, 8.108, -12.582], [-2.589, 2.146, -12.156], [0.029, 6.34, -11.795], [-3.644, 6.263, -11.133], [-4.202, 10.269, -11.089], [-7.204, 4.428, -10.946], [-4.18, 3.773, -10.62], [-0.033, 8.44, -10.557], [-6.082, 6.265, -10.11], [-1.102, 1.716, -10.059], [1.594, 6.003, -10.04], [-1.437, 5.893, -10.014], [-2.194, 10.021, -9.838], [-1.924, 3.824, -8.694], [-6.027, 4.122, -8.554], [1.934, 8.005, -8.528], [1.952, 4.08, -8.512], [-1.963, 7.924, -8.507], [-3.93, 4.007, -7.148], [-4.026, 8.016, -7.143], [3.982, 8.021, -7.108], [-0.031, 3.986, -7.085], [-0.017, 8.072, -7.019], [-0.001, 10.084, -5.672], [-4.003, 6.013, -5.728], [-4.003, 10.017, -5.716], [-0.011, 1.988, -5.682], [-0.006, 6.012, -5.69], [2.007, 6.021, -4.257], [-2.007, 2.007, -4.257], [-2.007, 6.021, -4.257], [-2.007, 10.034, -4.257], [-6.021, 6.021, -4.257], [2.007, 8.028, -2.838], [-2.007, 4.014, -2.838], [-2.007, 8.028, -2.838], [-6.021, 4.014, -2.838], [2.007, 4.014, -2.838], [-4.014, 8.028, -1.419], [4.014, 8.028, -1.419], [0.0, 4.014, -1.419], [0.0, 8.028, -1.419], [-4.014, 4.014, -1.419], [-4.014, 10.034, 0.0], [0.0, 2.007, 0.0], [0.0, 6.021, 0.0], [-4.014, 2.007, 0.0], [-4.014, 6.021, 0.0], [-2.007, 6.021, 1.419], [-2.007, 10.034, 1.419], [-6.021, 6.021, 1.419], [2.007, 6.021, 1.419], [-2.007, 2.007, 1.419], [-2.007, 8.028, 2.838], [-6.021, 4.014, 2.838], [2.007, 4.014, 2.838], [2.007, 8.028, 2.838], [-2.007, 4.014, 2.838], [0.0, 4.014, 4.257], [0.0, 8.028, 4.257], [-4.014, 4.014, 4.257], [-4.014, 8.028, 4.257], [0.0, 0.0, 4.257], [0.032, 6.028, 5.695], [-4.012, 1.998, 5.701], [-4.013, 6.012, 5.65], [-4.115, 10.046, 5.716], [0.054, 2.003, 5.715], [-2.074, 10.036, 7.002], [-2.008, 6.024, 7.024], [-1.965, 1.963, 7.083], [-5.939, 6.132, 7.143], [1.941, 6.008, 7.244], [-1.915, 4.0, 8.508], [-5.961, 4.019, 8.528], [-2.164, 7.985, 8.524], [-5.858, 8.06, 8.68], [1.894, 8.078, 8.694], [-0.205, 9.763, 9.41], [0.016, 0.689, 9.778], [-3.86, 4.485, 9.861], [0.134, 3.469, 9.964], [-1.131, 6.569, 10.331], [-3.898, 8.477, 10.73], [1.319, 7.763, 11.568], [-1.326, 9.066, 11.742], [-3.343, 5.932, 11.761], [-3.997, 11.188, 11.889], [0.153, 5.178, 12.18], [-4.95, 3.665, 12.308], [-2.484, 2.342, 12.442], [0.072, 1.829, 12.435], [-5.965, 7.476, 12.105], [-1.404, 6.946, 12.679], [2.504, 5.614, 12.799], [-2.085, 4.664, 14.143], [-2.784, 9.959, 14.217], [0.001, 8.997, 14.341], [0.387, 6.328, 14.377], [-6.889, 4.78, 14.703], [-4.564, 6.378, 14.337], [2.764, 7.601, 14.543], [-1.416, 2.187, 14.717], [-4.946, 8.925, 15.047], [0.849, 3.759, 14.658], [-4.586, 3.606, 14.806], [-2.216, 7.461, 14.882], [-3.284, 5.515, 16.509], [-1.312, 9.614, 16.573], [-5.845, 6.99, 16.74], [-3.87, 10.89, 16.662], [-0.726, 4.211, 16.59], [1.401, 8.317, 16.649], [-5.626, 4.265, 16.924], [-3.505, 8.215, 17.011], [-0.211, 1.579, 16.859], [1.791, 5.673, 16.989], [-2.973, 2.874, 16.802], [-0.855, 6.848, 16.724], [-4.308, 3.645, 19.196], [-2.318, 7.619, 19.359], [-6.95, 4.952, 19.281], [-4.907, 8.961, 19.266], [-1.602, 2.277, 19.079], [0.45, 6.311, 19.258], [-2.59, 10.301, 19.176], [-4.676, 6.304, 19.093], [2.769, 7.687, 19.071], [0.684, 3.635, 19.005], [-0.01, 8.888, 18.961], [-1.968, 4.99, 18.874]]}, "structure_relaxed_in_r2scan": {"lattice_angstrom": [[4.014, 8.028, 0.0], [-8.028, 4.014, 0.0], [-5.338, -2.122, 36.718]], "species": ["Ni", "Sc", "Ni", "Ni", "Sc", "Ni", "Sc", "Ni", "Sc", "Ni", "Sc", "Sc", "Ni", "Ni", "As", "As", "Sc", "Sc", "Sc", "Ni", "Sc", "Sc", "As", "Ni", "As", "As", "Ni", "Sc", "Sc", "Al", "Al", "Al", "Al", "Al", "As", "As", "As", "As", "As", "Al", "Al", "Al", "Al", "Al", "As", "As", "As", "As", "As", "Al", "Al", "Al", "Al", "Al", "As", "As", "As", "As", "As", "Al", "Al", "Al", "Al", "Al", "As", "As", "As", "As", "As", "Al", "Al", "Al", "Al", "Al", "As", "As", "As", "As", "As", "Al", "Al", "Al", "Al", "Al", "As", "As", "As", "As", "As", "Al", "Al", "Al", "Al", "Al", "As", "As", "As", "As", "As", "Sc", "Al", "Al", "Al", "Al", "Sc", "Sc", "As", "As", "As", "Al", "Sc", "As", "Sc", "As", "Ni", "Ni", "Sc", "Sc", "Sc", "Ni", "Ni", "Sc", "Sc", "Ni", "Ni", "Sc", "Ni", "Ni", "Ni", "Ni", "Ni", "Ni", "Ni", "Ni", "Sc", "Sc", "Sc", "Sc", "Sc", "Sc", "Ni", "Ni", "Ni", "Ni", "Ni", "Ni", "Sc", "Sc", "Sc", "Sc", "Sc", "Sc"], "cartesian_positions_angstrom": [[2.096, 7.728, -15.543], [2.426, 5.056, -15.488], [-0.716, 9.157, -15.522], [-2.623, 5.047, -15.456], [0.431, 0.907, -15.274], [-5.288, 6.386, -15.51], [-4.87, 3.711, -15.235], [-3.307, 10.328, -15.448], [-2.928, 7.691, -15.137], [-0.003, 3.639, -15.3], [-0.241, 6.556, -15.094], [-2.296, 2.197, -15.007], [-4.135, 5.773, -13.428], [0.032, 8.505, -13.298], [0.871, 4.818, -13.35], [-6.019, 4.508, -12.88], [-1.888, 4.763, -13.022], [2.333, 7.363, -12.943], [-2.144, 9.857, -12.889], [-2.034, 7.315, -12.614], [0.255, 2.416, -12.547], [-4.784, 8.106, -12.511], [-2.556, 2.132, -12.126], [0.062, 6.309, -11.784], [-3.6, 6.263, -11.144], [-4.171, 10.311, -11.027], [-7.132, 4.459, -10.782], [-4.215, 3.788, -10.652], [-0.015, 8.409, -10.577], [-6.059, 6.482, -10.31], [-1.091, 1.727, -9.994], [1.63, 5.966, -10.031], [-1.431, 5.84, -10.06], [-2.182, 9.985, -9.755], [-1.911, 3.823, -8.654], [-6.052, 4.112, -8.549], [1.937, 7.99, -8.51], [1.972, 4.068, -8.462], [-1.951, 7.852, -8.485], [-3.946, 4.009, -7.176], [-4.019, 8.008, -7.123], [3.99, 7.992, -7.102], [-0.009, 3.982, -7.066], [-0.012, 8.068, -7.016], [-0.004, 10.087, -5.668], [-4.005, 5.999, -5.709], [-4.003, 10.009, -5.686], [-0.01, 1.972, -5.67], [-0.005, 6.01, -5.666], [2.007, 6.021, -4.257], [-2.007, 2.007, -4.257], [-2.007, 6.021, -4.257], [-2.007, 10.034, -4.257], [-6.021, 6.021, -4.257], [2.007, 8.028, -2.838], [-2.007, 4.014, -2.838], [-2.007, 8.028, -2.838], [-6.021, 4.014, -2.838], [2.007, 4.014, -2.838], [-4.014, 8.028, -1.419], [4.014, 8.028, -1.419], [0.0, 4.014, -1.419], [0.0, 8.028, -1.419], [-4.014, 4.014, -1.419], [-4.014, 10.034, 0.0], [0.0, 2.007, 0.0], [0.0, 6.021, 0.0], [-4.014, 2.007, 0.0], [-4.014, 6.021, 0.0], [-2.007, 6.021, 1.419], [-2.007, 10.034, 1.419], [-6.021, 6.021, 1.419], [2.007, 6.021, 1.419], [-2.007, 2.007, 1.419], [-2.007, 8.028, 2.838], [-6.021, 4.014, 2.838], [2.007, 4.014, 2.838], [2.007, 8.028, 2.838], [-2.007, 4.014, 2.838], [0.0, 4.014, 4.257], [0.0, 8.028, 4.257], [-4.014, 4.014, 4.257], [-4.014, 8.028, 4.257], [0.0, 0.0, 4.257], [0.031, 6.032, 5.678], [-4.015, 1.996, 5.678], [-4.01, 6.017, 5.632], [-4.099, 10.045, 5.697], [0.046, 2.009, 5.687], [-2.067, 10.063, 7.017], [-2.007, 6.024, 7.015], [-1.973, 1.966, 7.067], [-5.946, 6.127, 7.12], [1.954, 6.002, 7.231], [-1.91, 4.005, 8.452], [-5.947, 4.042, 8.475], [-2.221, 7.982, 8.483], [-5.882, 8.048, 8.645], [1.919, 8.077, 8.662], [-0.246, 9.645, 9.475], [0.045, 0.662, 9.759], [-3.831, 4.331, 9.887], [0.104, 3.499, 9.94], [-1.111, 6.66, 10.362], [-3.908, 8.481, 10.698], [1.327, 7.731, 11.559], [-1.377, 9.002, 11.795], [-3.385, 5.926, 11.716], [-3.954, 11.201, 11.871], [0.133, 5.122, 12.147], [-4.889, 3.585, 12.328], [-2.453, 2.275, 12.473], [0.109, 1.87, 12.39], [-5.895, 7.519, 12.144], [-1.442, 6.866, 12.71], [2.465, 5.683, 12.775], [-2.094, 4.63, 14.13], [-2.78, 10.013, 14.277], [-0.005, 8.969, 14.352], [0.416, 6.318, 14.371], [-6.889, 4.831, 14.724], [-4.552, 6.357, 14.336], [2.78, 7.634, 14.53], [-1.418, 2.183, 14.734], [-4.948, 8.906, 15.023], [0.832, 3.745, 14.652], [-4.574, 3.608, 14.817], [-2.239, 7.519, 14.897], [-3.286, 5.487, 16.496], [-1.296, 9.598, 16.578], [-5.843, 6.947, 16.726], [-3.893, 10.903, 16.718], [-0.735, 4.221, 16.578], [1.387, 8.314, 16.594], [-5.636, 4.245, 16.905], [-3.527, 8.218, 17.007], [-0.226, 1.594, 16.889], [1.76, 5.657, 16.961], [-2.965, 2.882, 16.823], [-0.884, 6.852, 16.754], [-4.309, 3.646, 19.234], [-2.295, 7.626, 19.433], [-6.95, 4.943, 19.303], [-4.924, 8.955, 19.312], [-1.583, 2.252, 19.165], [0.459, 6.29, 19.357], [-2.585, 10.284, 19.218], [-4.64, 6.278, 19.1], [2.756, 7.652, 19.095], [0.705, 3.63, 19.048], [0.01, 8.89, 19.009], [-1.934, 4.99, 18.957]]}}], "notes_on_the_results": {"notes": ["in cells 1, 2, 3 and 4 the two interfaces together are rich in the semiconductor's anions, as the search could choose among a face's endings and add atoms; a real contact with fewer to draw on could have another barrier", "the chemical potentials given are in the middle of the range that the two crystals allow; the search could add or remove atoms at those, as if from a reservoir, and the interface energy includes what that gained; had the two crystals been their only source, with pure elements left over, the same cells would give about 0.7 J/m², or less if those elements reacted in turn", "in 3 of its 4 cells the two crystals have mixed, so the interface isn't abrupt: the barrier there is that of the mixed layer found, and not of the contact's own crystal and face, and the interface energy includes the heat of that reaction, as far as this thin cell and short search let it go"]}, "run_times": ["structure search with the learned potential PET-MAD, 4 runs (123 to 168 atoms): 426 to 776 s each on 16 vCPUs (AMD EPYC, Intel Xeon).", "r²SCAN relaxation in our DFT code, 4 runs (123 to 168 atoms): 134 to 310 s each on 16 vCPUs (AMD EPYC).", "r²SCAN single point in our DFT code (161 atoms): 350 s on 60 vCPUs (AMD EPYC).", "r²SCAN single point in our DFT code (168 atoms): 327 s on 60 vCPUs (AMD EPYC).", "r²SCAN single point in our DFT code, 2 runs (123 to 152 atoms): 224 to 400 s each on 16 vCPUs (AMD EPYC)."]}